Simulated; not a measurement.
{"formula": "SrMgZnF6", "space_group": "P-31c", "property": "point defect", "of": {"defect": "Li on Mg's site"}, "method": {"name": "r²SCAN supercell at one k-point, searched from several starting structures in PBEsol, corrected for its size, and set against HSE06's band edges", "program": "VASP 6.6.1, with our DFT code for the band edges and the permittivity, and pydefect 0.10.1 for the correction", "known_error": "Twenty-four acceptors' levels were 0.26 eV from measured ones on average, and mostly too deep; formation energies were 0.5 eV off for Schottky and Frenkel pairs, nearly all in halides, and a like calculation of neutral oxygen vacancies was 0.8 eV off."}, "notes": ["Charges from +1 to −1 were calculated, in a supercell of 72 atoms whose images lie 10.4 Å apart. There, at one mean-value k-point, away from Γ, VASP relaxed eight defect structures with PBEsol, and then, with r²SCAN, the best at each charge that the defect held. A relaxation stops, often at its first step in the second functional, once it is predicted to gain under 4 meV more in the first or 8 meV in the second, and that gain is counted. One that runs out of steps may have up to 50 meV left. The size correction (after Kumagai and Oba) uses a static permittivity of 6.3 to 7.4 by axis.", "Only the nearest neighbours are listed, so longer bonds may be left out.", "The remaining notes are on the crystal's structure and ground state.", "The gap of a halide in r²SCAN is typically 25 to 35% too narrow, by our tests."], "caution": "Some of these results are doubtful; see the notes after them.", "values": {"stable_charges": null, "transition_levels": null, "formation_energy_with_fermi_level_at_valence_band_top_eV": null, "formation_energy_with_fermi_level_in_mid_gap_eV": null}, "structure": {"cell": {"a": 5.268, "c": 10.397}, "sites": [["Sr", "2b", 0, 0, 0], ["Mg", "2c", "1/3", "2/3", 0.25], ["Zn", "2d", "2/3", "1/3", 0.25], ["F", "12i", 0.0065, 0.3696, 0.1439]], "relaxed_in": "r²SCAN", "starting_structure": "a calculated one from the Alexandria database"}, "ground_state": {"method": "r²SCAN", "program": "our DFT code", "energy_above_hull_meV_per_atom": 17, "magnetic_order": "none"}, "notes_on_the_results": {"notes": ["The band edges are HSE06's, by our DFT code, 7.9 eV apart. Aligned by the mean electrostatic potential, HSE06's valence-band top lies 1.34 eV below r²SCAN's, and its conduction-band bottom 0.42 eV above r²SCAN's, whose gap is 6.10 eV with the supercell's settings. Unless it is said below, a deep level stays put while those edges move, so its depth changes by that edge's shift.", "The defect's levels aren't settled, since at a charge of +1 a run didn't finish or didn't settle.", "The study goes on without counting those runs of the defect, so none of the numbers below is settled. That leaves no calculated state at a charge of +1, though one there may be stable. It may lie far lower, so any formation energy below may be far too high, and any charge beyond those that were calculated is a guess. As the Fermi level rises through the gap, the defect's charge goes from 0 to −1. (0/−1) lies 2.73 eV above the valence-band top and 5.13 eV below the conduction-band bottom: its hole traps itself on a single Zn (one with 6 F neighbours). That comes from the closed shell's own orbital, counted from the band edge, which avoids the self-interaction that spreads such a carrier. This level moves with that edge, so HSE06's shift is no part of its depth. A missing state could only deepen the acceptor level.", "At a charge of −1, it has 6 F at 2.00 to 2.08 Å, where Mg had 6 F at 1.98 Å. At a charge of 0 the defect has the trapped hole. 60% of its orbital is on one Zn, with 39% in all on four F nearby. The Zn's 6 bonds to F, of 1.97 to 2.07 Å, shorten by between 0.03 and 0.18 Å.", "Formation energy, not settled: −0.77 eV with the Fermi level in mid-gap (0.42 eV at the valence-band top and −4.70 eV at the conduction-band bottom), under the conditions of growth that favour the defect most, with chemical potentials, counted from the elements at 0 K, of −5.25 eV for Li and −9.33 eV for Mg, in equilibrium with F₂ gas at 1000 K and 1 bar, solid MgF₂ from the Materials Project and solid LiF from the Materials Project. Where the energy is below zero, the defect would form until it had moved the Fermi level. These energies put the crystal 17 meV per atom above its competing phases of other formulas, which is within the functional's error, so it is taken as level with them, which narrows the chemical potentials' range or fixes them.", "At a charge of 0 the defect can capture an electron from the conduction-band bottom, which frees 5.13 eV. Its luminescence isn't settled, since its levels aren't, so these numbers are only for information. The atoms then move, by 2.4 amu^½ Å in mass-weighted distance, and give 1.72 eV to phonons, so the emission peaks at 3.40 eV. Of that relaxation, 0.59 eV is the correction for the cell's size, mostly for the ions' polarisation beyond it. The motion and its forces are only those within the cell. By the forces that set off that motion, the phonons' mean energy is 64 meV, and so the Huang–Rhys factor is 27. That makes the band 0.78 eV wide at half its height in the cold, and 0.85 eV at 300 K. The two states' parabolas cross 1.7 eV up, which is the classical barrier to capture without light. Any error in HSE06's gap passes into these energies.", "At a charge of +1 at least one starting structure didn't settle, or rearranged the whole cell, and is left out."]}, "run_times": {"this_property": ["Our DFT code, r²SCAN single point (18 atoms, 48 k-points): 7 s on 4 vCPUs (Intel Xeon).", "Our DFT code, HSE06 single point with band energies (18 atoms, 32 k-points, bands at 1 k-point): 26 s on 16 vCPUs (AMD EPYC).", "Our DFT code, r²SCAN single point with band energies (18 atoms, 75 k-points, bands at 4 k-points): 9 s on 4 vCPUs (Intel Xeon).", "Our DFT code, r²SCAN DFPT Γ-point phonons, permittivity and Born charges with their ground state (18 atoms, 48 k-points, further k-points of its own for the field's response): 34 s on 16 vCPUs (AMD EPYC).", "pydefect, finite-size charge corrections, 11 runs: 2 to 5 s each on 4 vCPUs (AMD EPYC), summing to 36 s.", "Its runs, timed or not, include those on the perfect crystal, and any on an element, but not those behind its hull of competing phases."]}}